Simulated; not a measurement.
{"formula": "K3BeZr6Cl15", "space_group": "C2/c", "property": "effective masses", "method": {"name": "r²SCAN+rVV10 without spin–orbit coupling or phonons, as the bare bands' conductivity masses, averaged over each edge's carriers at 300 K", "program": "The DFT code and BoltzTraP2 26.3.1"}, "notes": ["A carrier's mass is the harmonic mean over directions.", "The distance to the next band is the least at one k-point, among the states within 0.1 eV of the edge.", "A density-of-states mass gives the effective density of states at 300 K, and can lie under the conductivity mass where a band isn't parabolic.", "Values are capped at 50 mₑ. A heavier mass is only rough, and the interpolation's noise can make it far too light.", "Coordinates of k are in the reciprocal axes of the conventional cell.", "The remaining notes are on the crystal's structure and ground state.", "The gap of a halide in r²SCAN+rVV10 is typically 25 to 35% too narrow, by our tests."], "caution": "Some of these results are doubtful; see the notes after them.", "values": {"electron_mass_mₑ": 15, "electron_masses_by_direction_mₑ": {"at 9° from a": 11, "along b": 12, "at 9° from the normal to the ab plane": "over 50"}, "electron_density_of_states_mass_mₑ": 10, "effective_density_of_conduction_states_at_300_K_per_cm3": 8.1e+20, "conduction_bottom_at": "zone-boundary point k = (1, 0, 0)", "distance_to_the_next_conduction_band_eV": 0.0, "hole_mass_mₑ": 2.7, "hole_masses_by_direction_mₑ": {"along c": 1.7, "along b": 2.1, "normal to the bc plane": 26}, "hole_density_of_states_mass_mₑ": 2.9, "effective_density_of_valence_states_at_300_K_per_cm3": 1.2e+20, "valence_top_at": "Γ", "distance_to_the_next_valence_band_eV": 0.06}, "structure": {"cell": {"a": 16.26, "b": 11.357, "c": 13.969, "beta": 92.52}, "sites": [["K", "4e", 0, 0.0573, 0.25], ["K", "8f", 0.1142, 0.2415, 0.5636], ["Be", "4c", 0.25, 0.25, 0], ["Zr", "8f", 0.1335, 0.1343, 0.9996], ["Zr", "8f", 0.1867, 0.3883, 0.0973], ["Zr", "8f", 0.197, 0.3485, 0.8631], ["Cl", "4a", 0, 0, 0], ["Cl", "8f", 0.048, 0.2729, 0.104], ["Cl", "8f", 0.0642, 0.2203, 0.8471], ["Cl", "8f", 0.12, 0.4495, 0.7083], ["Cl", "8f", 0.1225, 0.4905, 0.4565], ["Cl", "8f", 0.1744, 0.0161, 0.1501], ["Cl", "8f", 0.1899, 0.036, 0.4002], ["Cl", "8f", 0.2327, 0.2856, 0.2557]], "relaxed_in": "r²SCAN+rVV10", "starting_structure": "a measured one from the Crystallography Open Database"}, "ground_state": {"method": "r²SCAN+rVV10", "program": "dft", "energy_above_hull_meV_per_atom": 0, "magnetic_order": "none"}, "notes_on_the_results": {"notes": ["Electrons, whose edge lies at the zone-boundary point k = (1, 0, 0): 10.8 mₑ at 9° from a, 11.6 along b and 61 at 9° from the normal to the ab plane, with a harmonic mean of 15.4. Their density-of-states mass, with all bands and valleys, is 10.2 mₑ. At the edge's own wavevector, the next band lies 0.05 eV higher. Among the states within 0.1 eV of the edge, that vertical distance falls to zero."], "on_the_method": {"known_error": "We have no test on bands as narrow as its electrons', whose masses depend strongly on the functional, and whose real carriers often hop as small polarons, while in our tests the holes' masses of nine semiconductors were 13% off HSE06's."}}, "run_times": {"this_property": ["r²SCAN+rVV10 single point with band energies, 5 runs (50 atoms, 8 k-points): from 23 s (bands at 16 k-points) to 5.1 min (bands at 320 k-points) on 16 vCPUs (AMD EPYC), summing to 12 min.", "BoltzTraP2, band interpolation and Boltzmann transport (50 atoms, 8 bands, 146 irreducible k-points): 3 s on 4 vCPUs (AMD EPYC).", "Together these used 3.1 vCPU-hours."]}}